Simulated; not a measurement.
{"formula": "BaPt(SO4)2", "space_group": "C2/m", "property": "effective masses", "method": {"name": "r²SCAN without spin–orbit coupling or phonons, as the bare bands' conductivity masses, averaged over each edge's carriers at 300 K", "program": "The DFT code and BoltzTraP2 26.3.1"}, "notes": ["A carrier's mass is the harmonic mean over directions.", "The distance to the next band is the least at one k-point, among the states within 0.1 eV of the edge.", "Spin–orbit coupling on its heavy atoms can change the masses markedly.", "Values are capped at 50 mₑ. A heavier mass is only rough, and the interpolation's noise can make it far too light.", "Coordinates of k are in the reciprocal axes of the conventional cell.", "The remaining notes are on the crystal's structure and ground state.", "In our tests on compounds of Rh, Ir, Pd, Pt or Au with oxygen or a halogen, the gap in r²SCAN was typically 30 to 50% narrower than HSE06's, which may itself be too wide."], "caution": "Some of these results are doubtful; see the notes after them.", "values": {"electron_mass_mₑ": 2.4, "electron_masses_by_direction_mₑ": {"along b": 0.81, "at 10° from the normal to the ab plane": "over 50", "at 10° from a": "over 50"}, "electron_density_of_states_mass_mₑ": 10, "effective_density_of_conduction_states_at_300_K_per_cm3": 8.5e+20, "conduction_bottom_at": "near k = (0.17, 0.5, −0.5)", "distance_to_the_next_conduction_band_eV": 3.35, "hole_mass_mₑ": 3.8, "hole_masses_by_direction_mₑ": {"along b": 1.5, "along c": 8.7, "normal to the bc plane": "over 50"}, "hole_density_of_states_mass_mₑ": 8.5, "effective_density_of_valence_states_at_300_K_per_cm3": 6.3e+20, "valence_top_at": "zone-boundary point k = (0.5, 0.5, −0.5)", "distance_to_the_next_valence_band_eV": 0.28}, "structure": {"cell": {"a": 10.57, "b": 5.048, "c": 8.212, "beta": 119.53}, "sites": [["Ba", "2a", 0, 0, 0], ["Pt", "2c", 0, 0, 0.5], ["S", "4i", 0.406, 0, 0.23], ["O", "4i", 0.2853, 0, 0.2657], ["O", "4i", 0.3672, 0, 0.032], ["O", "8j", 0.0027, 0.2592, 0.3145]], "relaxed_in": "r²SCAN", "starting_structure": "a calculated one from the Alexandria database"}, "ground_state": {"method": "r²SCAN", "program": "dft", "energy_above_hull_meV_per_atom": 30, "magnetic_order": "none"}, "notes_on_the_results": {"notes": ["Electrons, whose edge lies at a point near k = (0.17, 0.5, −0.5): 0.81 mₑ along b, 170 at 10° from the normal to the ab plane and 980 at 10° from a, with a harmonic mean of 2.42. Their density-of-states mass, with all bands and valleys, is 10.5 mₑ. At the edge's own wavevector, the next band lies 3.73 eV higher. Among the states within 0.1 eV of the edge, that vertical distance falls to about 3.35 eV.", "The valence band comes within 0.02 eV of its top at a point near k = (0.17, 0.5, −0.5) too.", "Holes, whose edge lies at the zone-boundary point k = (0.5, 0.5, −0.5): 1.47 mₑ along b, 8.69 along c and 870 normal to the bc plane, with a harmonic mean of 3.77. Their band comes within 0.02 eV of that edge at a point near k = (0.17, 0.5, −0.5), where the gap counts as direct. Their density-of-states mass, with all bands and valleys, is 8.54 mₑ. At the edge's own wavevector, the next band lies 0.35 eV lower. Among the states within 0.1 eV of the edge, that vertical distance falls to about 0.28 eV."], "on_the_method": {"known_error": "We have no test on bands as narrow as its holes', whose masses depend strongly on the functional, and whose real carriers often hop as small polarons."}}, "run_times": {"this_property": ["r²SCAN single point with band energies, 5 runs (12 atoms, 60 k-points): from 10 s (bands at 85 k-points) to 29 s (bands at 320 k-points) on 16 vCPUs, summing to 92 s.", "r²SCAN single point with band energies (12 atoms, 60 k-points, bands at 1 k-point): 8 s on 4 vCPUs (AMD EPYC).", "BoltzTraP2, band interpolation and Boltzmann transport (12 atoms, 4 bands, 602 irreducible k-points): 6 s on 4 vCPUs (Intel Xeon).", "Together these used 25 vCPU-minutes."]}}